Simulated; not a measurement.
{"formula": "BaAc2Mn2O7", "space_group": "I4/mmm", "property": "plasma frequency and Fermi velocity", "method": {"name": "r²SCAN+U (U = 1.7 eV on Mn)", "program": "The DFT code and BoltzTraP2 26.3.1", "known_error": "In our tests on 28 metals, its plasma frequencies missed the measured ones by 13% in the median and were mostly too high, most of all in the magnets Fe and FeSn, at 1.7 and 2.6 times the measured."}, "notes": ["BoltzTraP2 interpolated the bands from 302 irreducible k-points. The sums over the Fermi surface are at 300 K, without spin–orbit coupling. The plasma frequency is Drude's, unscreened. All electrons are taken to have one mean free path λ, which isn't calculated. Correlations that make electrons heavier are left out.", "These figures depend on the U, and this method can leave a real Mott insulator metallic.", "These are the figures of the magnetic order that is given, and can change much with that order.", "The remaining notes are on the crystal's structure and ground state.", "r²SCAN+U can choose the wrong magnetic order, or give one to a crystal that really has none."], "caution": "The crystal's structure or ground state is in some doubt; see the notes after the results.", "values": {"plasma_frequency_eV": 2.17, "rms_fermi_velocity_1e5_m_per_s": 5.48, "resistivity_times_mean_free_path_1e-16_ohm_m2": 60.5, "lowest_plasma_frequency_eV": 0.22, "highest_plasma_frequency_eV": 2.65, "resistivity_times_mean_free_path_along_best_axis_1e-16_ohm_m2": 40.6, "resistivity_times_mean_free_path_along_worst_axis_1e-16_ohm_m2": null, "spin_polarisation_of_current_percent": 100}, "structure": {"cell": {"a": 3.973, "c": 21.353}, "sites": [["Ba", "2a", 0, 0, 0], ["Mn", "4e", 0, 0, 0.406], ["Ac", "4e", 0, 0, 0.1801], ["O", "2b", 0, 0, 0.5], ["O", "4e", 0, 0, 0.2984], ["O", "8g", 0, 0.5, 0.1015]], "relaxed_in": "r²SCAN+U (U = 1.7 eV on Mn)", "starting_structure": "a guess, made by putting other elements into another crystal's structure, and relaxing or resizing it with learned potentials"}, "ground_state": {"method": "r²SCAN+U", "program": "dft", "energy_above_hull_meV_per_atom": 1, "magnetic_order": "ferromagnetic", "kind_of_order_is_decided_in_this_method": false}, "notes_on_the_results": {"notes": ["The plasma frequency is 2.65 eV in the ab plane and 0.22 along c, with a root mean square of 2.17.", "The resistivity times λ is 40.6 × 10⁻¹⁶ Ω m² in the ab plane and 3600 along c, with a harmonic mean of 60.5. A product of over 999 isn't given as a value, since it is only rough, and the k-mesh's noise can make it far too low.", "The mean plasma frequency is 2.17 eV for the majority spin and 0.00 eV for the minority spin, which add in squares. In these sums the two spins have 0.08 and 0.00 states per eV and atom. With one relaxation time, the current's spin polarisation is 100%, in favour of the majority spin.", "The remaining notes are on the crystal's structure and ground state.", "The magnetic order is undecided, since the lowest states are too close to rank with confidence.", "The Mn ions lie on a symmetry axis and, by a rough count from the net moment, may have their d level partly filled, and no run started from a Jahn–Teller distortion that alternates from ion to ion. So r²SCAN+U could have missed a gap that needs such a distortion, or an order of the orbitals or charges.", "The crystal comes out as a metal with its U, which suits insulators: a U favours moments, and an order of charges or orbitals that would open a gap can be missed."]}, "run_times": {"this_property": ["r²SCAN+U single point with band energies, 5 runs (12 atoms, 784 k-points, spin-polarised): from 30 s (bands at 302 k-points) to 99 s (bands at 320 k-points) on 16 vCPUs, summing to 5.5 min.", "BoltzTraP2, band interpolation and Boltzmann transport, 3 runs (12 atoms, 3 bands): from 3 s (302 irreducible k-points) to 4 s (119 irreducible k-points) on 4 vCPUs (AMD EPYC), summing to 11 s.", "Together these used 90 vCPU-minutes."]}}